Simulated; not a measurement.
{"formula": "CsKCa2Sb2", "space_group": "P4mm", "property": "spin–orbit splittings at the band edges", "method": {"name": "r²SCAN with spin–orbit coupling", "program": "dft", "known_error": "In our tests on 11 semiconductors with no atom heavier than tellurium, r²SCAN's split-off energies were typically 5% under the measured ones (in Carrier and Wei, arXiv:cond-mat/0403409), while its gaps are usually too narrow, and its spin splittings have had only one test against measurement (Sakano et al., arXiv:1205.3005)."}, "notes": ["The bands, and so the gap, were made self-consistent with spin–orbit coupling, with no atom moved.", "Coordinates of k are in the reciprocal axes of the conventional cell.", "The remaining notes are on the crystal's structure and ground state.", "The gap in r²SCAN+rVV10 is typically 20 to 30% too narrow, by our tests."], "structure": {"cell": {"a": 5.366, "c": 8.488}, "sites": [["Cs", "1a", 0, 0, 0], ["K", "1b", 0.5, 0.5, 0.2699], ["Ca", "2c", 0.5, 0, 0.6332], ["Sb", "1a", 0, 0, 0.4397], ["Sb", "1b", 0.5, 0.5, 0.8298]], "relaxed_in": "r²SCAN+rVV10", "starting_structure": "a calculated one from the Open Quantum Materials Database"}, "values": {"r²SCAN_gap_without_the_coupling_eV": 1.86, "r²SCAN_gap_with_the_coupling_eV": 1.8, "valence_top_at": "near k = (0.5, 0.42, 0)", "conduction_bottom_at": "M", "valence_spin_splitting_meV": 52, "valence_spin_splitting_coefficient_α_eV_Å": 0.28, "conduction_spin_splitting_meV": 0, "conduction_spin_splitting_coefficient_α_eV_Å": "under 0.05"}, "ground_state": {"method": "r²SCAN+rVV10", "program": "dft", "energy_above_hull_meV_per_atom": 17, "magnetic_order": "none"}, "notes_on_the_results": {"notes": ["Without the coupling, neither edge is a threefold level that lies clear of the other bands, so no split-off energy is given.", "Spins at the valence edge: the band's two branches lie 52 meV apart. The edge lies 0.098 Å⁻¹ from M, where time reversal makes them meet, and 11 meV higher than the band there. Near M they part by 2αk, with a linear coefficient α of 0.28 eV Å across [0 0 1] and next to nothing along it. The spins circle round the point at right angles to k, in Rashba's pattern. Their component along any one axis makes up at most 50% of their squared length, with each direction of k weighted by its splitting squared. Rashba's pattern makes up 100% of the spins' squared length, with the same weights.", "Spins at the conduction edge: the band's two branches lie within 1 meV of each other. Near M they have no splitting that is linear in k, or one with a coefficient under 0.05 eV Å. The fit gives about 0.038, which is too small to be resolved here."]}, "run_times": {"this_property": ["r²SCAN single point, 2 runs (6 atoms): 5 s (36 k-points) and 9 s (150 k-points) on 4 vCPUs (Intel Xeon).", "r²SCAN single point with band energies, 2 runs (6 atoms, 36 k-points): 12 s (bands at 14 k-points) and 19 s (bands at 47 k-points) on 4 vCPUs (Intel Xeon).", "r²SCAN+SOC single point with band energies (6 atoms, 36 k-points, with a search for the band edges over many further k-points): 24 s on 16 vCPUs (Intel Xeon).", "Together these used 9.4 vCPU-minutes."]}}